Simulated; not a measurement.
{"formula": "Bi14O16(SeO4)5", "space_group": "C2", "property": "large polarons", "method": {"name": "r²SCAN, by Fröhlich's model and Feynman's solution of it, from the band masses, the Born charges and the vibrations at Γ", "program": "dft", "known_error": "In our tests on six simple semiconductors and halides, the electrons' coupling lay within 20% of the value that follows from measurements in five (listed by Devreese, arXiv:cond-mat/0004497) and was half of it in CuCl (whose measured phonon we took from memory), and holes, edges of d or f bands and compounds of Pb, Bi or Po weren't tested."}, "notes": ["Spin–orbit coupling is left out. Where an edge is made of the levels of Bi or Se, other than s levels, it can change that carrier's mass severalfold, and the other values change with the mass.", "Masses are in electron masses, at the polar phonons' energy from each band edge, and α is the Fröhlich coupling. The model leaves out short-range forces, which can trap a carrier whatever its α.", "Here k is in the reciprocal vectors of the cell that is given.", "The remaining notes are on the crystal's structure and ground state.", "With spin–orbit coupling a gap in r²SCAN is usually too narrow, so it needn't be nearer the real one than the gap without."], "caution": "The crystal's structure or ground state is in some doubt; see the notes after the results.", "structure": {"cell": {"a": 35.095, "b": 5.72, "c": 8.316, "beta": 101.44}, "sites": [["Bi", "4c", 0.0262, 0.0028, 0.3217], ["Bi", "4c", 0.0513, 0.499, 0.6129], ["Bi", "4c", 0.1021, 0.4945, 0.2621], ["Bi", "4c", 0.1314, 0.9895, 0.5538], ["Bi", "4c", 0.1788, 0.0031, 0.2172], ["Bi", "4c", 0.2107, 0.5707, 0.5323], ["Bi", "4c", 0.2441, 0, 0.8178], ["Se", "2a", 0, 0.4949, 0], ["Se", "4c", 0.0796, 0.0038, 0.938], ["Se", "4c", 0.1682, 0.5238, 0.893], ["O", "2b", 0, 0.2317, 0.5], ["O", "2b", 0, 0.7249, 0.5], ["O", "4c", 0.0132, 0.3366, 0.8538], ["O", "4c", 0.0356, 0.6575, 0.1016], ["O", "4c", 0.0443, 0.8658, 0.8116], ["O", "4c", 0.0669, 0.1319, 0.0991], ["O", "4c", 0.0732, 0.2731, 0.4307], ["O", "4c", 0.0778, 0.7592, 0.4444], ["O", "4c", 0.0967, 0.1939, 0.823], ["O", "4c", 0.1139, 0.8183, 0.0203], ["O", "4c", 0.1344, 0.5819, 0.7304], ["O", "4c", 0.1479, 0.2227, 0.3695], ["O", "4c", 0.1519, 0.7395, 0.3828], ["O", "4c", 0.1575, 0.4089, 0.0602], ["O", "4c", 0.1938, 0.7643, 0.9525], ["O", "4c", 0.1997, 0.9244, 0.6181], ["O", "4c", 0.1992, 0.3426, 0.8296], ["O", "4c", 0.2295, 0.7376, 0.3308], ["O", "4c", 0.232, 0.2197, 0.3066]], "relaxed_in": "r²SCAN", "starting_structure": "a guess, made by putting other elements into another crystal's structure, and relaxing or resizing it with learned potentials"}, "values": {"electron_frohlich_coupling": 3.19, "electron_polaron_binding_meV": 146, "electron_polaron_mass_m_e": 1.9, "hole_frohlich_coupling": null, "hole_polaron_binding_meV": null, "hole_polaron_mass_m_e": null, "mean_longitudinal_polar_phonon_meV": 44}, "ground_state": {"method": "r²SCAN", "program": "dft", "energy_above_hull_meV_per_atom": 0, "magnetic_order": "none"}, "notes_on_the_results": {"notes": ["ε∞ is 4.87 and ε₀ is 34.4, and 1/ε∞ − 1/ε₀, as a mean over directions, is 0.175. The longitudinal polar modes that screen most lie between 17 and 103 meV. One mean stands for them only roughly.", "Electrons, at the zone-boundary point k = (1, 0, −0.5): the conductivity mass is 0.87, and α uses ⟨√m⟩² = 0.95. Summed over the polar modes, α is 3.19, and with a mean phonon of 44 meV the length √(ħ/2mω) is 9.6 Å. The polaron is bound by 146 meV, and its mass is 1.9. With the band's anisotropy, the coupling is taken to add to the polaron's mass as α = 3.57 would in a round band. By direction and band, the masses run from about 0.52 to 2.1 or more, so one mass stands for them only roughly.", "Holes, at a point near k = (0.43, 0, −0.4): the conductivity mass is 3.1, and α uses ⟨√m⟩² = 9.0. Summed over the polar modes, α is 9.84, and with a mean phonon of 44 meV the length √(ħ/2mω) is 3.1 Å. The polaron is bound by 577 meV, and its mass is 750. With the band's anisotropy, the coupling is taken to add to the polaron's mass as α = 11.63 would in a round band. By direction and band, the masses run from about 2.2 to 39 or more, so one mass stands for them only roughly. The polaron's binding and mass are unsure, since so strongly coupled a carrier may well trap itself and hop, which a large polaron's model doesn't describe. None of these numbers for the holes counts as a value, since in some directions their band turns back short of the energy at which its mass is fitted, which can make the conductivity mass several times too light, and since in r²SCAN another valley at a point near k = (0.61, 0.34, 0.33), or a flat stretch of the band, lies within 0.05 eV of their edge, and the model leaves that out.", "The remaining notes are on the crystal's structure and ground state.", "The ground state's band edges weren't searched for again with spin–orbit coupling, so its gap with that may be too wide.", "Without spin–orbit coupling, a wide gap in r²SCAN of an oxide of Bi is typically within about 10% of the measured edge of absorption."]}, "run_times": {"this_property": ["r²SCAN DFPT Γ-point phonons, permittivity and Born charges with their ground state (55 atoms, 15 k-points, further k-points of its own for the field's response): 10 min on 16 vCPUs (AMD EPYC).", "r²SCAN DFPT Γ-point phonons with their ground state (55 atoms, 60 k-points): 51 min on 16 vCPUs (AMD EPYC).", "r²SCAN single point with band energies, 5 runs (55 atoms, 15 k-points): from 31 s (bands at 15 k-points) to 7.5 min (bands at 197 k-points) on 16 vCPUs (Intel Xeon), summing to 12 min.", "Together these used 20 vCPU-hours."]}}